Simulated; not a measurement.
{"formula": "YMgAu6", "space_group": "C2/m", "property": "electric field gradients and quadrupole couplings", "method": {"name": "r²SCAN", "program": "dft", "known_error": "These runs use's own PAW data, which differ from the ground state's."}, "notes": ["The gradients are for atoms at rest. Vzz is the tensor's principal value of largest size. A coupling is the size of eQVzz/h, for the isotope's tabulated quadrupole moment Q (Stone, IAEA, INDC(NDS)-0833, 2021). A site's number counts its element's sites in the structure's order.", "Spin–orbit coupling is left out, which can move the gradients at and beside Au. In our tests it moved some heavy elements' by next to nothing, and Bi's in Bi₂Se₃ by over half."], "caution": "Some of these results are doubtful; see the notes after them.", "structure": {"cell": {"a": 9.163, "b": 4.29, "c": 8.556, "beta": 117.6}, "sites": [["Y", "2a", 0, 0, 0], ["Mg", "2c", 0, 0, 0.5], ["Au", "4i", 0.2459, 0, 0.8601], ["Au", "4i", 0.2497, 0, 0.384], ["Au", "4i", 0.4945, 0, 0.2539]], "relaxed_in": "r²SCAN", "starting_structure": "a calculated one from the Alexandria database"}, "values": {"sites": {"Y": {"Vzz_1e21_V_per_m2": 1.76, "asymmetry": 0.88}, "Mg": {"Vzz_1e21_V_per_m2": -0.39, "asymmetry": 0.47, "isotope": "25Mg", "quadrupole_coupling_size_MHz": 1.9, "highest_NQR_line_MHz": 0.547}, "Au1": {"Vzz_1e21_V_per_m2": 1.97, "asymmetry": 0.56, "Vzz_axis": "along a", "isotope": "197Au", "quadrupole_coupling_size_MHz": 26.1, "highest_NQR_line_MHz": 13.7}, "Au2": {"Vzz_1e21_V_per_m2": 3.55, "asymmetry": 0.16, "Vzz_axis": "at 73° to its shortest bond (to Mg)", "isotope": "197Au", "quadrupole_coupling_size_MHz": 46.9, "highest_NQR_line_MHz": 23.6}, "Au3": {"Vzz_1e21_V_per_m2": -9.51, "asymmetry": 0.12, "Vzz_axis": "at 47° to its shortest bond (to Au)", "isotope": "197Au", "quadrupole_coupling_size_MHz": 126, "highest_NQR_line_MHz": 63.1}}}, "ground_state": {"method": "r²SCAN", "program": "dft", "energy_above_hull_meV_per_atom": 38, "magnetic_order": "none"}, "notes_on_the_results": {"notes": ["By Löwdin's projections in the DFT code, Au1's d orbitals hold 9.70 electrons, and dxy + dx²−y² − (dxz + dyz)/2 − dz² is +0.03, with z along the axis of Vzz; Au2's d orbitals hold 9.77 electrons, and dxy + dx²−y² − (dxz + dyz)/2 − dz² is +0.02, with z along the axis of Vzz; Au3's d orbitals hold 9.74 electrons, and dxy + dx²−y² − (dxz + dyz)/2 − dz² is −0.01, with z along the axis of Vzz. These counts move charge from anions to cations, so they compare only between sites with like neighbours, and to about 0.03 electron. A positive imbalance makes Vzz more positive, but uneven p orbitals, which aren't counted, often outweigh it.", "The gradient at Au1, Au2 and Au3 is less sure than the known error says. Those of linear gold(I) were 11 to 38% too small, and those of square-planar gold(III) up to 1.9 mm/s off, most of all where the measured one is near zero.", "At Y and Mg, a coarser mesh of k-points may change the gradient by up to a quarter, or by 0.04 × 10²¹ V/m² where it is small.", "Where the asymmetry is near 1, Vzz's sign and axis say little."]}, "run_times": {"this_property": ["r²SCAN single point with electric field gradients (8 atoms, 2,880 k-points): 56 s on 16 vCPUs (Intel Xeon).", "r²SCAN single point with electric field gradients on a coarser k-mesh as a check (8 atoms, 1,200 k-points): 4.0 min on 4 vCPUs (Intel Xeon).", "r²SCAN single point (8 atoms, 576 k-points): 14 s on 16 vCPUs (AMD EPYC).", "Together these used 34 vCPU-minutes."]}}